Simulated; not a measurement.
{"formula": "Cs2LiRh3F12", "space_group": "R-3m", "property": "relaxed structure and formation energy", "method": {"name": "r²SCAN", "program": "dft", "known_error": "On oxides and halides in our tests, it missed measured formation enthalpies by 0.07 eV per atom and volumes by 1% on average. Its competing phases and elements may have used any of our builds. Put on one zero, their energies agreed within 0.13 meV per atom in nine of ten, but about one magnetic run in fifty ended in another state."}, "notes": ["A learned potential took the relaxation's first steps, and DFT finished it. No distortion of lower symmetry was looked for, except any that an order of spins or orbitals brings, so the crystal may be unstable against one.", "The hull is built from a list of measured and predicted phases of these elements, in the same method. Most of those were relaxed by a learned potential and then loosely by DFT, which in a few left the potential's cell as it was.", "In our tests the cohesive energies of 22 transition metals missed by 0.4 eV per atom on average, and a compound carries its elements' errors in proportion.", "A label such as F1 counts that element's sites, in the structure's order.", "The formation energy is relative to bcc Cs, bcc Li, fcc Rh and F₂ molecules.", "Our list of phases has no other structure of this formula, so none was compared.", "In our tests on compounds of Rh, Ir, Pd, Pt or Au with oxygen or a halogen, the gap in r²SCAN was typically 30 to 50% narrower than HSE06's, which may itself be too wide."], "values": {"formation_energy_eV_per_atom": -2.295, "energy_above_hull_meV_per_atom": 0, "cohesive_energy_eV_per_atom": 3.95, "band_gap_eV": 1.62, "gap_is_direct": false, "least_direct_gap_eV": 1.63, "density_g_per_cm3": 4.83, "volume_Å3_per_atom": 15.45, "magnetic_order": "none", "dimensions_of_bonding": 3, "is_polar": false, "nearest_neighbours_Å": {"Rh–F": 1.96, "Li–F": 2.02, "Cs–F": 3.05}, "neighbours": {"Cs": "6 F (3 at 3.05 and 3 at 3.19 Å) [CsF₆ octahedron, angles 85 to 92°; 9 more F at 3.60 to 3.70 Å]", "Li": "6 F at 2.02 Å [LiF₆ octahedron]", "Rh": "6 F (2 at 1.96 and 4 at 1.99 Å) [RhF₆ octahedron, angles 84 to 96°]", "F1": "1 Rh at 1.96 Å, 1 Li at 2.02 Å and 1 Cs at 3.05 Å", "F2": "2 Rh at 1.99 Å (132° apart) and 1 Cs at 3.19 Å"}, "shortest_distances_of_other_pairs_Å": {"Rh–Rh": 3.63, "Li–Rh": 3.7}, "lowest_mixture_of_other_formulas": [{"formula": "Cs2LiRhF6", "space_group": "P-3m1", "share_of_atoms": 0.556, "formation_energy_eV_per_atom": -2.658, "structure_is_by_analogy": true}, {"formula": "RhF3", "space_group": "R-3c", "share_of_atoms": 0.444, "formation_energy_eV_per_atom": -1.811, "structure_is_from": "the Materials Project"}], "energy_above_that_mixture_meV_per_atom": -13}, "structure": {"cell": {"a": 7.262, "c": 18.272}, "sites": [["Cs", "6c", 0, 0, 0.3653], ["Li", "3a", 0, 0, 0], ["Rh", "9d", 0.5, 0, 0.5], ["F", "18h", 0.1331, 0.8669, 0.9381], ["F", "18h", 0.1358, 0.8642, 0.192]], "relaxed_in": "r²SCAN", "before_relaxation": {"source": "a calculated one from the Alexandria database", "space_group": "R-3m", "cell": {"a": 7.391, "c": 18.626}, "sites": [["Cs", "6c", 0, 0, 0.3655], ["Li", "3a", 0, 0, 0], ["Rh", "9d", 0.5, 0, 0.5], ["F", "18h", 0.1351, 0.8649, 0.9383], ["F", "18h", 0.1358, 0.8642, 0.1911]]}}, "notes_on_the_results": {"notes": ["Through its 6 F, Li shares corners with 6 Rh. Through its 6 F, Rh shares corners with 2 Li and 4 Rh (Rh–F–Rh 132°). That count leaves out Cs.", "The relaxed crystal is itself among the listed phases, one from Alexandria.", "No moments survive from a start with parallel spins.", "The band gap is indirect, from Γ to the zone-boundary point k = (0, 0, 1.5). The least direct gap lies at the zone-boundary point k = (0, 0, 1.5). Here k is in the reciprocal axes of the conventional cell."]}, "run_times": {"relaxation_and_ground_state": ["The learned potential PET-MAD, first guess at the structure, which DFT may not use (18 atoms): 16 s on 4 vCPUs (AMD EPYC).", "r²SCAN single point, 2 runs (18 atoms): 11 s (5×5×5 k-mesh) and 24 s (50 k-points, spin-polarised) on 4 vCPUs.", "r²SCAN relaxation (18 atoms, 50 k-points, 6 steps): 9 s on 4 vCPUs (AMD EPYC).", "r²SCAN single point with band energies, 2 runs (18 atoms, 50 k-points): 11 s (bands at 6 k-points) and 23 s (bands at 33 k-points) on 4 vCPUs (Intel Xeon).", "Together these used 6.3 vCPU-minutes."]}}